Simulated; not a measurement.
{"material": "amorphous Ta₂O₅ on InGaP₂", "family": "amorphous insulators on silicon, germanium and other cubic channels", "design": {"channel": "InGaP2", "host": "Ta", "guest": null, "share": 0.5, "nitrogen": 0}, "what": "one periodic stack of amorphous Ta₂O₅ and InGaP₂(001), with two interfaces", "formula": "Ga24In24Ta36O102P40", "method": "A stack is periodic, with two abrupt interfaces on InGaP₂(001), and has no native oxide, interlayer, hydrogen or fixed charge. Both of the channel's faces end in Ga and In. The insulator has just enough extra anions to take the electrons of the faces' cut bonds. The channel is an unstrained, ordered cell of eight atoms, and not a random alloy. The insulator was melted and quenched between the faces by the learned potential PET-MAD, with every mass set to 25 u, under restraints that keep the channel whole, its back bonds free of anions, the anions apart and the film unpolarised. Then r²SCAN relaxed it for up to about eight steps at one k-point, with the channel's inner planes held, and lined up the two sides by the potentials at their atoms. The insulator's edges are medians over 6 cells of the glass alone, which PET-MAD quenched and r²SCAN relaxed. They are from PBE0 with 1/ε∞ of exact exchange, in one snapshot of PET-MAD's zero-point and 300 K vibrations. The channel's edges are HSE06's at r²SCAN's lattice, with the valence edge raised as spin–orbit coupling raises r²SCAN's. The code is our DFT code, but for the channel's lattice and spin–orbit shift and the glass's ε∞, which are VASP's.", "check_against_measurements": {"summary": "This method failed its check, against internal photoemission from one group on 12 channels and photoemission from seven groups on silicon. Between channels, a change in the insulator's conduction edge over the channel's valence edge was 0.68 eV off (root mean square), where 0.5 was allowed and predicting no change gives 0.70. A change of insulator was 0.69 eV off for electrons, against 0.64, and 0.87 for holes, against 0.92. Without silica, both were about twice as far off as predicting no change. Against internal photoemission, the conduction edges of insulators other than silica lay 0.5 eV too low on silicon, on average, and 0.5 eV too high on germanium. Barriers for holes were 0.7 eV too high on average, and Al₂O₃'s and HfO₂'s on silicon 0.9 to 2.3 eV too high. Nine of the alloy channels weren't compared, SiGe among them. The channel's gap, which the barrier for electrons subtracts, is unchecked, as are the density, the permittivity and the bonds.", "properties": {}}, "caveats": ["The potential feels no long-range field, and it sets where the ions near the interface end up, and so the interface's dipole. Melting eight pairs again in r²SCAN moved their mean barriers by up to 0.7 eV, and the standard errors leave that out.", "A stack has a gap if r²SCAN gives it over 0.3 eV at its one k-point. The others are averaged in, and the mean is unsound if they are the majority.", "By our own rule, a cell is partly crystallised if its cations' strongest Bragg peak is over half a perfect crystal's. Glassy ones have 0.15 to 0.4 of it, and some lie between.", "The hybrid's gaps of these glasses can miss those of real films by about 2 eV either way. Silica's is 9.9 eV against a measured 8.9 (Afanas'ev and Stesmans, 2000)."], "this_stack": {"electron_barrier_ev": 1.279, "hole_barrier_ev": 2.659, "r2scan_gap_at_one_k_point_ev": 2.069}, "mean_of_all_stacks": {"electron_barrier_ev": 1.179, "hole_barrier_ev": 2.759, "percent_with_a_gap": 100.0}, "partly_crystallised": false, "strongest_bragg_peak_of_the_cations": 0.284, "mean_atom_of_the_channel_faces": {"bonds_to_insulator_anions": 2.25, "bonds_to_insulator_cations": 0.0, "bonds_along_the_face": 0.0, "share_with_under_four_bonds": 0.0}, "largest_force_left_ev_angstrom": 0.188, "quench_ps": 14.1, "structure_from_learned_potential": {"lattice_angstrom": [[11.355, 0.0, 0.0], [0.0, 11.355, 0.0], [0.0, 0.0, 32.647]], "sites_fractional": [["Ga", 0.9644, 0.9901, 0.429], ["In", 0.294, 0.2855, 0.4321], ["Ga", 0.0114, 0.5231, 0.4215], ["In", 0.2422, 0.7331, 0.4351], ["Ga", 0.5412, 0.0401, 0.4433], ["In", 0.7682, 0.2721, 0.4356], ["Ga", 0.4959, 0.5036, 0.4301], ["In", 0.7273, 0.7228, 0.4262], ["P", 0.1278, 0.3758, 0.39], ["P", 0.4054, 0.1307, 0.3941], ["P", 0.1173, 0.8821, 0.3934], ["P", 0.3872, 0.6356, 0.389], ["P", 0.6206, 0.3769, 0.3912], ["P", 0.8839, 0.1373, 0.3886], ["P", 0.608, 0.8828, 0.3946], ["P", 0.8827, 0.6316, 0.3825], ["Ga", 0.0077, 0.2546, 0.3469], ["In", 0.2577, 0.0066, 0.3508], ["Ga", 0.0061, 0.7607, 0.3467], ["In", 0.2548, 0.505, 0.3462], ["Ga", 0.507, 0.2516, 0.3476], ["In", 0.748, 0.9992, 0.3486], ["Ga", 0.501, 0.7595, 0.3475], ["In", 0.7489, 0.497, 0.3452], ["P", 0.1144, 0.125, 0.3043], ["P", 0.3856, 0.375, 0.3043], ["P", 0.1144, 0.625, 0.3043], ["P", 0.3856, 0.875, 0.3043], ["P", 0.6144, 0.125, 0.3043], ["P", 0.8856, 0.375, 0.3043], ["P", 0.6144, 0.625, 0.3043], ["P", 0.8856, 0.875, 0.3043], ["Ga", 0.0, 0.0, 0.2608], ["In", 0.25, 0.25, 0.2608], ["Ga", 0.0, 0.5, 0.2608], ["In", 0.25, 0.75, 0.2608], ["Ga", 0.5, 0.0, 0.2608], ["In", 0.75, 0.25, 0.2608], ["Ga", 0.5, 0.5, 0.2608], ["In", 0.75, 0.75, 0.2608], ["P", 0.1144, 0.375, 0.2174], ["P", 0.3856, 0.125, 0.2174], ["P", 0.1144, 0.875, 0.2174], ["P", 0.3856, 0.625, 0.2174], ["P", 0.6144, 0.375, 0.2174], ["P", 0.8856, 0.125, 0.2174], ["P", 0.6144, 0.875, 0.2174], ["P", 0.8856, 0.625, 0.2174], ["Ga", 0.0, 0.25, 0.1739], ["In", 0.25, 0.0, 0.1739], ["Ga", 0.0, 0.75, 0.1739], ["In", 0.25, 0.5, 0.1739], ["Ga", 0.5, 0.25, 0.1739], ["In", 0.75, 0.0, 0.1739], ["Ga", 0.5, 0.75, 0.1739], ["In", 0.75, 0.5, 0.1739], ["P", 0.1144, 0.125, 0.1304], ["P", 0.3856, 0.375, 0.1304], ["P", 0.1144, 0.625, 0.1304], ["P", 0.3856, 0.875, 0.1304], ["P", 0.6144, 0.125, 0.1304], ["P", 0.8856, 0.375, 0.1304], ["P", 0.6144, 0.625, 0.1304], ["P", 0.8856, 0.875, 0.1304], ["Ga", 0.992, 0.0071, 0.0894], ["In", 0.2516, 0.2557, 0.086], ["Ga", 0.9994, 0.4987, 0.0888], ["In", 0.2588, 0.7468, 0.0862], ["Ga", 0.4945, 0.0053, 0.0873], ["In", 0.7467, 0.2546, 0.0847], ["Ga", 0.5049, 0.4945, 0.0834], ["In", 0.7416, 0.7559, 0.0865], ["P", 0.1171, 0.3854, 0.0432], ["P", 0.3916, 0.133, 0.0414], ["P", 0.1126, 0.8837, 0.0507], ["P", 0.3979, 0.6293, 0.038], ["P", 0.6263, 0.3824, 0.0376], ["P", 0.8911, 0.1314, 0.0421], ["P", 0.613, 0.8922, 0.0436], ["P", 0.8764, 0.6164, 0.0483], ["Ga", 0.0054, 0.2607, 0.9977], ["In", 0.2168, 0.036, 0.0103], ["Ga", 0.9829, 0.7624, 0.0158], ["In", 0.2211, 0.5419, 0.0015], ["Ga", 0.5194, 0.2483, 0.9943], ["In", 0.749, 0.0163, 0.9988], ["Ga", 0.5188, 0.7667, 0.9964], ["In", 0.8063, 0.4898, 0.9886], ["Ta", 0.5377, 0.9333, 0.8466], ["O", 0.3437, 0.8001, 0.7653], ["O", 0.1378, 0.7544, 0.6983], ["O", 0.1959, 0.1945, 0.5736], ["O", 0.1092, 0.1794, 0.7239], ["Ta", 0.1136, 0.6743, 0.5147], ["O", 0.1159, 0.1581, 0.9701], ["O", 0.75, 0.9487, 0.5298], ["Ta", 0.1214, 0.1671, 0.7796], ["O", 0.8779, 0.7836, 0.7491], ["Ta", 0.4162, 0.5313, 0.6602], ["O", 0.5798, 0.5971, 0.8714], ["Ta", 0.0428, 0.6876, 0.9241], ["O", 0.1103, 0.7231, 0.7756], ["O", 0.9086, 0.3646, 0.5634], ["O", 0.938, 0.5538, 0.7298], ["O", 0.2442, 0.0657, 0.7922], ["O", 0.9778, 0.1126, 0.8013], ["O", 0.8678, 0.8563, 0.4412], ["O", 0.6729, 0.695, 0.7185], ["Ta", 0.7276, 0.5989, 0.6255], ["O", 0.9228, 0.0204, 0.4856], ["Ta", 0.5463, 0.2905, 0.5918], ["Ta", 0.9245, 0.4681, 0.8508], ["O", 0.641, 0.1605, 0.7048], ["O", 0.2905, 0.9881, 0.5668], ["O", 0.04, 0.1031, 0.8838], ["O", 0.4288, 0.2618, 0.5518], ["O", 0.4511, 0.0012, 0.7182], ["O", 0.3533, 0.6608, 0.6928], ["O", 0.4563, 0.4408, 0.8937], ["O", 0.2572, 0.9866, 0.8804], ["O", 0.7572, 0.7582, 0.882], ["O", 0.762, 0.7225, 0.4932], ["O", 0.9536, 0.0208, 0.705], ["Ta", 0.2637, 0.288, 0.5338], ["O", 0.2266, 0.4882, 0.9412], ["O", 0.5125, 0.5484, 0.5342], ["Ta", 0.6313, 0.5419, 0.7343], ["O", 0.3836, 0.6097, 0.6089], ["O", 0.2662, 0.4369, 0.8536], ["O", 0.7307, 0.9528, 0.7038], ["O", 0.1238, 0.97, 0.6369], ["O", 0.589, 0.5649, 0.652], ["O", 0.045, 0.5073, 0.8052], ["O", 0.4878, 0.4862, 0.716], ["Ta", 0.8074, 0.1135, 0.6958], ["O", 0.8689, 0.853, 0.9893], ["O", 0.0001, 0.8023, 0.5234], ["O", 0.8553, 0.2474, 0.4916], ["O", 0.6962, 0.3777, 0.604], ["Ta", 0.7904, 0.8052, 0.6982], ["O", 0.5519, 0.1676, 0.6281], ["O", 0.6069, 0.5997, 0.4566], ["O", 0.8887, 0.1351, 0.5641], ["O", 0.8772, 0.642, 0.9477], ["O", 0.2575, 0.5464, 0.7653], ["Ta", 0.1962, 0.4311, 0.8041], ["O", 0.2724, 0.6268, 0.4952], ["O", 0.1039, 0.3398, 0.5093], ["O", 0.7379, 0.7525, 0.6436], ["O", 0.1976, 0.2083, 0.6517], ["Ta", 0.321, 0.3788, 0.9155], ["O", 0.9056, 0.3521, 0.9701], ["O", 0.436, 0.8263, 0.8764], ["O", 0.0203, 0.5799, 0.8822], ["O", 0.2831, 0.4383, 0.6729], ["O", 0.4503, 0.9775, 0.4853], ["Ta", 0.3452, 0.9053, 0.521], ["Ta", 0.6666, 0.5842, 0.515], ["Ta", 0.2478, 0.6916, 0.7365], ["O", 0.915, 0.424, 0.4508], ["Ta", 0.3164, 0.8559, 0.9151], ["O", 0.0924, 0.6739, 0.9818], ["O", 0.2045, 0.9583, 0.7227], ["O", 0.2782, 0.1981, 0.4872], ["Ta", 0.2123, 0.3047, 0.6988], ["O", 0.9821, 0.3472, 0.8843], ["O", 0.0018, 0.5548, 0.5217], ["Ta", 0.7901, 0.7918, 0.9383], ["O", 0.2875, 0.4502, 0.5493], ["O", 0.6698, 0.1186, 0.4667], ["O", 0.5075, 0.0439, 0.8946], ["O", 0.4616, 0.3915, 0.624], ["O", 0.0865, 0.6412, 0.4522], ["O", 0.7392, 0.9688, 0.9352], ["O", 0.2394, 0.3136, 0.7621], ["O", 0.3958, 0.4127, 0.4576], ["O", 0.7689, 0.4928, 0.8703], ["Ta", 0.3407, 0.9644, 0.7586], ["Ta", 0.6892, 0.6657, 0.8387], ["O", 0.6263, 0.148, 0.9659], ["O", 0.8023, 0.1311, 0.6407], ["Ta", 0.0704, 0.9103, 0.6874], ["Ta", 0.9056, 0.4127, 0.6927], ["Ta", 0.1746, 0.0966, 0.9137], ["O", 0.1088, 0.2849, 0.8213], ["O", 0.4177, 0.7719, 0.5392], ["Ta", 0.9515, 0.3964, 0.5087], ["O", 0.6792, 0.2047, 0.5556], ["Ta", 0.962, 0.6564, 0.7721], ["Ta", 0.2359, 0.0788, 0.616], ["O", 0.403, 0.313, 0.9601], ["O", 0.7251, 0.6281, 0.5687], ["O", 0.1943, 0.6784, 0.5639], ["O", 0.8702, 0.2556, 0.7155], ["O", 0.9379, 0.8172, 0.6706], ["O", 0.6507, 0.7407, 0.9631], ["O", 0.8583, 0.5359, 0.6515], ["Ta", 0.6231, 0.4415, 0.8979], ["O", 0.6262, 0.2746, 0.8936], ["O", 0.2031, 0.7397, 0.9089], ["O", 0.8743, 0.3364, 0.8174], ["O", 0.2198, 0.8452, 0.4899], ["O", 0.2554, 0.2315, 0.8981], ["Ta", 0.8275, 0.2646, 0.5991], ["Ta", 0.9371, 0.2092, 0.8509], ["O", 0.0714, 0.3969, 0.7], ["O", 0.4575, 0.9937, 0.8019], ["Ta", 0.3536, 0.6024, 0.5513], ["Ta", 0.6598, 0.1064, 0.9055], ["O", 0.6438, 0.5586, 0.7905], ["Ta", 0.782, 0.117, 0.5206], ["O", 0.7536, 0.4553, 0.5086], ["O", 0.6819, 0.0083, 0.8541], ["O", 0.859, 0.6288, 0.8178], ["O", 0.9668, 0.8241, 0.914], ["O", 0.3855, 0.2392, 0.7019], ["O", 0.4048, 0.82, 0.9618], ["Ta", 0.8631, 0.8613, 0.5002], ["O", 0.6103, 0.7984, 0.8187], ["O", 0.2277, 0.9689, 0.9522], ["O", 0.3723, 0.0519, 0.6441], ["O", 0.6599, 0.477, 0.9497], ["O", 0.9178, 0.326, 0.6417], ["Ta", 0.4886, 0.131, 0.6831], ["O", 0.8128, 0.1607, 0.8814], ["O", 0.7427, 0.4392, 0.7148]]}, "structure_after_r2scan": {"lattice_angstrom": [[11.355, 0.0, 0.0], [0.0, 11.355, 0.0], [0.0, 0.0, 32.647]], "sites_fractional": [["Ga", 0.9461, 0.9826, 0.4322], ["In", 0.2928, 0.2773, 0.4348], ["Ga", 0.0092, 0.5115, 0.4246], ["In", 0.2204, 0.7356, 0.431], ["Ga", 0.5337, 0.0161, 0.4453], ["In", 0.7622, 0.2976, 0.4421], ["Ga", 0.4849, 0.5009, 0.4294], ["In", 0.7221, 0.7128, 0.4289], ["P", 0.1256, 0.3674, 0.3918], ["P", 0.4042, 0.1225, 0.3959], ["P", 0.1025, 0.8863, 0.393], ["P", 0.377, 0.6359, 0.3898], ["P", 0.6137, 0.3765, 0.3912], ["P", 0.8717, 0.1408, 0.3939], ["P", 0.6088, 0.8745, 0.3948], ["P", 0.8801, 0.6223, 0.3852], ["Ga", 0.0008, 0.2477, 0.3486], ["In", 0.2547, 0.0045, 0.3509], ["Ga", 0.9992, 0.7545, 0.3469], ["In", 0.2496, 0.4991, 0.3468], ["Ga", 0.5031, 0.2467, 0.3483], ["In", 0.7476, 0.0003, 0.3496], ["Ga", 0.4979, 0.7556, 0.3476], ["In", 0.7459, 0.4934, 0.345], ["P", 0.1144, 0.125, 0.3043], ["P", 0.3856, 0.375, 0.3043], ["P", 0.1144, 0.625, 0.3043], ["P", 0.3856, 0.875, 0.3043], ["P", 0.6144, 0.125, 0.3043], ["P", 0.8856, 0.375, 0.3043], ["P", 0.6144, 0.625, 0.3043], ["P", 0.8856, 0.875, 0.3043], ["Ga", 0.0, 0.0, 0.2608], ["In", 0.25, 0.25, 0.2608], ["Ga", 0.0, 0.5, 0.2608], ["In", 0.25, 0.75, 0.2608], ["Ga", 0.5, 0.0, 0.2608], ["In", 0.75, 0.25, 0.2608], ["Ga", 0.5, 0.5, 0.2608], ["In", 0.75, 0.75, 0.2608], ["P", 0.1144, 0.375, 0.2174], ["P", 0.3856, 0.125, 0.2174], ["P", 0.1144, 0.875, 0.2174], ["P", 0.3856, 0.625, 0.2174], ["P", 0.6144, 0.375, 0.2174], ["P", 0.8856, 0.125, 0.2174], ["P", 0.6144, 0.875, 0.2174], ["P", 0.8856, 0.625, 0.2174], ["Ga", 0.0, 0.25, 0.1739], ["In", 0.25, 0.0, 0.1739], ["Ga", 0.0, 0.75, 0.1739], ["In", 0.25, 0.5, 0.1739], ["Ga", 0.5, 0.25, 0.1739], ["In", 0.75, 0.0, 0.1739], ["Ga", 0.5, 0.75, 0.1739], ["In", 0.75, 0.5, 0.1739], ["P", 0.1144, 0.125, 0.1304], ["P", 0.3856, 0.375, 0.1304], ["P", 0.1144, 0.625, 0.1304], ["P", 0.3856, 0.875, 0.1304], ["P", 0.6144, 0.125, 0.1304], ["P", 0.8856, 0.375, 0.1304], ["P", 0.6144, 0.625, 0.1304], ["P", 0.8856, 0.875, 0.1304], ["Ga", 0.994, 0.004, 0.0891], ["In", 0.2535, 0.2532, 0.0863], ["Ga", 0.9998, 0.497, 0.0887], ["In", 0.2585, 0.7453, 0.0863], ["Ga", 0.4969, 0.002, 0.0877], ["In", 0.7478, 0.2524, 0.0839], ["Ga", 0.5048, 0.4921, 0.0834], ["In", 0.743, 0.7537, 0.0864], ["P", 0.1159, 0.3795, 0.0439], ["P", 0.3918, 0.127, 0.0425], ["P", 0.1104, 0.8777, 0.0498], ["P", 0.3934, 0.6231, 0.0383], ["P", 0.6231, 0.3775, 0.0362], ["P", 0.8898, 0.1243, 0.0417], ["P", 0.6113, 0.8866, 0.0433], ["P", 0.8735, 0.6103, 0.0482], ["Ga", 0.0065, 0.2523, 0.9984], ["In", 0.2186, 0.03, 0.0105], ["Ga", 0.9784, 0.756, 0.0149], ["In", 0.2158, 0.5358, 0.0013], ["Ga", 0.5158, 0.2364, 0.9941], ["In", 0.7511, 0.0038, 0.9976], ["Ga", 0.5144, 0.7576, 0.9974], ["In", 0.8008, 0.4787, 0.9891], ["Ta", 0.5347, 0.9051, 0.8462], ["O", 0.3463, 0.7538, 0.7737], ["O", 0.1027, 0.6873, 0.7014], ["O", 0.1905, 0.1392, 0.575], ["O", 0.1194, 0.1227, 0.725], ["Ta", 0.1157, 0.649, 0.5174], ["O", 0.1149, 0.1471, 0.9709], ["O", 0.7539, 0.927, 0.5364], ["Ta", 0.1182, 0.1316, 0.7815], ["O", 0.8904, 0.7486, 0.7352], ["Ta", 0.4069, 0.4977, 0.6643], ["O", 0.5632, 0.5594, 0.8598], ["Ta", 0.0334, 0.6738, 0.9235], ["O", 0.1016, 0.694, 0.7803], ["O", 0.8816, 0.3579, 0.5644], ["O", 0.9328, 0.5011, 0.7333], ["O", 0.2233, 0.0121, 0.7934], ["O", 0.9687, 0.0899, 0.8022], ["O", 0.8625, 0.8401, 0.4452], ["O", 0.6803, 0.6596, 0.7145], ["Ta", 0.718, 0.533, 0.6231], ["O", 0.9111, 0.0026, 0.4893], ["Ta", 0.5418, 0.2521, 0.5979], ["Ta", 0.9195, 0.4491, 0.8505], ["O", 0.6379, 0.1061, 0.7113], ["O", 0.2978, 0.9398, 0.5702], ["O", 0.0291, 0.0895, 0.8867], ["O", 0.4232, 0.2132, 0.5594], ["O", 0.4393, 0.9499, 0.7214], ["O", 0.3379, 0.6302, 0.6948], ["O", 0.4493, 0.4528, 0.9086], ["O", 0.2457, 0.968, 0.8804], ["O", 0.7362, 0.7281, 0.8825], ["O", 0.7558, 0.6985, 0.4969], ["O", 0.9433, 0.9698, 0.7058], ["Ta", 0.2626, 0.2468, 0.5401], ["O", 0.2104, 0.4623, 0.9431], ["O", 0.5019, 0.5122, 0.5362], ["Ta", 0.6308, 0.507, 0.7297], ["O", 0.3793, 0.5742, 0.6129], ["O", 0.2739, 0.4098, 0.8534], ["O", 0.7209, 0.9057, 0.6886], ["O", 0.1297, 0.9232, 0.6433], ["O", 0.5851, 0.5235, 0.6575], ["O", 0.0451, 0.4779, 0.8078], ["O", 0.4775, 0.4583, 0.7201], ["Ta", 0.7997, 0.0687, 0.6958], ["O", 0.8649, 0.8435, 0.9875], ["O", 0.9962, 0.7768, 0.5258], ["O", 0.8503, 0.2295, 0.4945], ["O", 0.6882, 0.3483, 0.6108], ["Ta", 0.785, 0.7601, 0.6845], ["O", 0.5518, 0.1316, 0.6347], ["O", 0.5862, 0.6035, 0.4582], ["O", 0.8912, 0.1194, 0.5645], ["O", 0.8706, 0.63, 0.9485], ["O", 0.2449, 0.5181, 0.7656], ["Ta", 0.1939, 0.4004, 0.8052], ["O", 0.2637, 0.5781, 0.5013], ["O", 0.1, 0.2987, 0.5182], ["O", 0.7264, 0.6977, 0.6344], ["O", 0.203, 0.1662, 0.6521], ["Ta", 0.3152, 0.3647, 0.9173], ["O", 0.9065, 0.3446, 0.9715], ["O", 0.4309, 0.803, 0.8766], ["O", 0.0113, 0.5623, 0.8829], ["O", 0.2792, 0.3978, 0.6766], ["O", 0.4451, 0.9423, 0.486], ["Ta", 0.3493, 0.8631, 0.5229], ["Ta", 0.6479, 0.5538, 0.513], ["Ta", 0.2338, 0.6674, 0.7386], ["O", 0.9185, 0.4125, 0.4568], ["Ta", 0.3115, 0.8413, 0.9151], ["O", 0.0853, 0.6643, 0.9814], ["O", 0.201, 0.8672, 0.7267], ["O", 0.2826, 0.1826, 0.4893], ["Ta", 0.2097, 0.2598, 0.6999], ["O", 0.9734, 0.3292, 0.8844], ["O", 0.0081, 0.5251, 0.5245], ["Ta", 0.7807, 0.7762, 0.9367], ["O", 0.2844, 0.4074, 0.5575], ["O", 0.6583, 0.0883, 0.4745], ["O", 0.4994, 0.0168, 0.8955], ["O", 0.4565, 0.3552, 0.6287], ["O", 0.0848, 0.629, 0.4546], ["O", 0.7302, 0.9528, 0.9342], ["O", 0.2302, 0.2768, 0.7631], ["O", 0.3986, 0.4014, 0.4587], ["O", 0.7608, 0.4793, 0.8676], ["Ta", 0.3327, 0.9134, 0.7631], ["Ta", 0.6841, 0.6371, 0.8349], ["O", 0.6225, 0.1367, 0.9646], ["O", 0.795, 0.1041, 0.642], ["Ta", 0.0532, 0.8518, 0.6889], ["Ta", 0.9002, 0.3689, 0.6943], ["Ta", 0.1698, 0.0829, 0.914], ["O", 0.1073, 0.2535, 0.8236], ["O", 0.4218, 0.7289, 0.5398], ["Ta", 0.9567, 0.3666, 0.5136], ["O", 0.6791, 0.1788, 0.5607], ["Ta", 0.9574, 0.629, 0.7675], ["Ta", 0.2368, 0.0292, 0.6185], ["O", 0.3914, 0.2901, 0.9618], ["O", 0.7234, 0.563, 0.566], ["O", 0.1953, 0.657, 0.5675], ["O", 0.8684, 0.2095, 0.7151], ["O", 0.9361, 0.7796, 0.6571], ["O", 0.6465, 0.7263, 0.965], ["O", 0.8495, 0.4987, 0.6543], ["Ta", 0.6106, 0.4227, 0.8956], ["O", 0.5996, 0.2568, 0.89], ["O", 0.1954, 0.7266, 0.9105], ["O", 0.8693, 0.3169, 0.8172], ["O", 0.22, 0.8055, 0.4928], ["O", 0.2554, 0.2132, 0.8985], ["Ta", 0.8261, 0.233, 0.5992], ["Ta", 0.9294, 0.1896, 0.8511], ["O", 0.066, 0.3436, 0.7018], ["O", 0.447, 0.9681, 0.804], ["Ta", 0.3448, 0.5638, 0.5547], ["Ta", 0.6467, 0.0896, 0.9048], ["O", 0.6514, 0.5348, 0.785], ["Ta", 0.7734, 0.092, 0.5194], ["O", 0.7069, 0.4176, 0.4944], ["O", 0.6736, 0.9895, 0.8538], ["O", 0.8574, 0.6146, 0.8141], ["O", 0.9541, 0.8073, 0.9113], ["O", 0.3838, 0.191, 0.7061], ["O", 0.4001, 0.8056, 0.962], ["Ta", 0.8576, 0.8349, 0.5044], ["O", 0.6073, 0.7747, 0.8166], ["O", 0.2322, 0.9605, 0.9527], ["O", 0.3742, 0.0068, 0.6469], ["O", 0.6686, 0.4532, 0.9452], ["O", 0.9202, 0.2922, 0.6417], ["Ta", 0.4847, 0.0809, 0.6877], ["O", 0.799, 0.1495, 0.8808], ["O", 0.734, 0.3894, 0.7143]]}, "definitions": "The barrier for holes is the channel's valence edge less the insulator's, and that for electrons is the insulator's conduction edge less the channel's. By our own rule, the glass's valence edge passes over one filled level for every 20 anions, which in oxides usually puts it 0.2 to 0.7 eV under the highest, and with nitrogen can put it further. Its conduction edge passes over up to as many empty levels that are spread over fewer than ten atoms.", "run_times": ["r²SCAN and HSE06 on the channel's crystal in our DFT code (8 atoms): 85 s on 16 vCPUs (Intel Xeon).", "melt, quench and vibrations of the glass with PET-MAD, 6 runs (98 atoms): 900 to 1,981 s each on 4 vCPUs (AMD EPYC, Intel Xeon).", "r²SCAN relaxation of the glass in our DFT code, 6 runs (98 atoms): 135 to 507 s each on 16 vCPUs (AMD EPYC, Intel Xeon).", "levels of the glass in our DFT code, once with HSE06 and twice with dielectric-dependent PBE0, 6 runs (98 atoms): 205 to 414 s each on 16 vCPUs (AMD EPYC).", "melt and quench of the insulator on the channel with PET-MAD, 10 runs (226 atoms): 549 to 1,226 s each on 16 vCPUs (AMD EPYC, Intel Xeon).", "r²SCAN relaxation of the stack in our DFT code, 10 runs (226 atoms): 208 to 638 s each on 16 vCPUs (AMD EPYC, Intel Xeon)."]}